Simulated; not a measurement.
{"formula": "ThFe2C2", "space_group": "I4/mmm", "property": "magnetic ground state among collinear orders", "method": {"name": "r²SCAN", "program": "dft", "known_error": "On metals of V to Ni other than oxides and halides in our tests, it told rightly whether a magnet has a net moment or is an antiferromagnet in 82 of 96, made strong magnets' net moments 14% too large on average, and gave moments to 13 of 22 that have no magnetic order. Its competing phases and elements may have used any of our builds. Put on one zero, their energies agreed within 0.13 meV per atom in nine of ten, but about one magnetic run in fifty ended in another state."}, "notes": ["The moments are spins alone, and a site's is that within a sphere whose radius is about 0.4 of its atom's shortest bond.", "The values with spin–orbit coupling rest on a further run, with no atom moved and the spins started along c. All the others leave it out.", "r²SCAN puts the magnetic metals Cr, Fe and Co too low in energy beside many of their compounds, so one that has been made can seem unstable, most of all where that element is among its competing phases.", "Plain r²SCAN's moments in the antiferromagnetic metals that we tested were about right where the measured ones are large, but 1 to 2 μB too high where those are about 2 μB or less. Plain r²SCAN also gives moments, small or large, to many metals that have no magnetic order."], "caution": "Some of these results are doubtful; see the notes after them.", "structure": {"cell": {"a": 3.403, "c": 10.336}, "sites": [["Th", "2a", 0, 0, 0], ["Fe", "4d", 0, 0.5, 0.25], ["C", "4e", 0, 0, 0.3445]], "relaxed_in": "r²SCAN", "starting_structure": "a calculated one from the Alexandria database"}, "values": {"magnetic_order": "antiferromagnetic", "kind_of_order_is_decided_in_this_method": true, "net_moment_μB_per_formula_unit": 0.0, "site_moments_μB": {"Fe": [1.01, -1.01]}, "with_spin_orbit": {"sizes_of_spin_moments_μB": {"Fe": 1.01}}, "without_it_on_the_same_k_points": {"sizes_of_spin_moments_μB": {"Fe": 1.01}}, "list_of_orders": [{"order": "the ground state's order (spins opposed in half of the Fe–Fe pairs at 2.41 Å and none at 5.16 Å)", "energy_meV_per_magnetic_atom": -30}, {"order": "spins opposed in half of the Fe–Fe pairs at 2.41 Å and all at 5.16 Å", "energy_meV_per_magnetic_atom": -29}, {"order": "spins opposed in none of the Fe–Fe pairs at 2.41 Å and all at 5.16 Å (0.4 μB on Fe)", "energy_meV_per_magnetic_atom": -6.8}, {"order": "parallel spins (0.3 μB on Fe)", "energy_meV_per_magnetic_atom": 0}]}, "ground_state": {"method": "r²SCAN", "program": "dft", "energy_above_hull_meV_per_atom": 180}, "notes_on_the_results": {"notes": ["By their coarse meshes of k-points, the list's energies can be several meV off.", "Spins are opposed in half of the Fe–Fe pairs at 2.41 Å and in all at 3.40 Å. The spins form alternating (110) layers, 2.4 Å apart.", "This is the lowest state found from 21 collinear starts. The list's distances and energies, per Fe, are from rougher runs with fewer k-points, on one structure close to the final one. With the two compared states relaxed and with the full k-points, this state lies 10.9 meV per Fe below the state without moments.", "In its magnetic order, a distortion strains the crystal by up to 1.1%, which is averaged out in the structure that is given."]}}